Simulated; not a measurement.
{"formula": "HfTi2Ni4Sb4", "space_group": "I-42m", "property": "relaxed structure and formation energy", "method": {"name": "r²SCAN", "program": "dft", "known_error": "On compounds other than oxides and halides in our tests, it missed measured formation enthalpies by 0.06 eV per atom and volumes by 1.6% on average. Its competing phases and elements may have used one too. Put on one zero, their energies agreed within 0.13 meV per atom in nine of ten, but about one magnetic run in fifty ended in another state."}, "notes": ["A learned potential took the relaxation's first steps, and DFT finished it. No distortion of lower symmetry was looked for, except any that an order of spins or orbitals brings, so the crystal may be unstable against one.", "The values with spin–orbit coupling rest on a further run, with no atom moved. All the others leave it out.", "The hull is built from a list of measured and predicted phases of these elements, in the same method. Most of those were relaxed by a learned potential and then loosely by DFT, which in a few left the potential's cell as it was.", "In our tests the cohesive energies of 22 transition metals missed by 0.4 eV per atom on average, and a compound carries its elements' errors in proportion.", "A label such as Sb1 counts that element's sites, in the structure's order.", "Our list of phases has no other structure of this formula, so none was compared."], "caution": "Some of these results are doubtful; see the notes after them.", "values": {"formation_energy_eV_per_atom": -0.637, "energy_above_hull_meV_per_atom": 6, "cohesive_energy_eV_per_atom": 4.68, "band_gap_eV": 0.8, "gap_is_direct": false, "least_direct_gap_eV": 1.13, "density_g_per_cm3": 8.0, "volume_Å3_per_atom": 18.8, "magnetic_order": "none", "formation_energy_with_spin_orbit_eV_per_atom": -0.634, "band_gap_with_spin_orbit_eV": 0.77, "least_direct_gap_with_spin_orbit_eV": 1.1, "dimensions_of_bonding": 3, "is_polar": false, "nearest_neighbours_Å": {"Ni–Sb": 2.5, "Ti–Ni": 2.51, "Hf–Ni": 2.55}, "neighbours": {"Hf": "4 Ni at 2.55 Å and 6 Sb (4 at 2.97 and 2 at 3.08 Å)", "Ti": "4 Ni at 2.51 Å and 6 Sb (2 at 2.93 and 4 at 2.97 Å)", "Ni": "4 Sb (1 at 2.50, 1 at 2.53 and 2 at 2.61 Å), 2 Ti at 2.51 Å and 1 Hf at 2.55 Å", "Sb1": "4 Ni at 2.61 Å, 2 Ti at 2.93 Å and 2 Hf at 2.97 Å", "Sb2": "4 Ni (2 at 2.50 and 2 at 2.53 Å), 4 Ti at 2.97 Å and 1 Hf at 3.08 Å"}, "lowest_mixture_of_other_formulas": [{"formula": "Ti3Ni4Sb4", "space_group": "I-42m", "share_of_atoms": 0.667, "formation_energy_eV_per_atom": -0.629, "structure_is_from": "OQMD"}, {"formula": "Hf3Ni4Sb4", "space_group": "I-42m", "share_of_atoms": 0.333, "formation_energy_eV_per_atom": -0.67, "structure_is_from": "OQMD"}], "energy_above_that_mixture_meV_per_atom": 6}, "structure": {"cell": {"a": 5.94, "c": 11.722}, "sites": [["Hf", "2a", 0, 0, 0], ["Ti", "4d", 0, 0.5, 0.25], ["Ni", "8i", 0.2403, 0.2403, 0.1323], ["Sb", "4c", 0, 0.5, 0], ["Sb", "4e", 0, 0, 0.263]], "relaxed_in": "r²SCAN", "before_relaxation": {"source": "a calculated one from the Open Quantum Materials Database", "space_group": "I-42m", "cell": {"a": 5.973, "c": 11.804}, "sites": [["Hf", "2a", 0, 0, 0], ["Ti", "4d", 0, 0.5, 0.25], ["Ni", "8i", 0.2408, 0.2408, 0.1317], ["Sb", "4c", 0, 0.5, 0], ["Sb", "4e", 0, 0, 0.2632]]}}, "notes_on_the_results": {"notes": ["The formation energy is relative to hcp Hf, ω-Ti (lower in r²SCAN than its usual form), ferromagnetic fcc Ni and rhombohedral Sb.", "No moments survive from a start with parallel spins.", "The band gap is indirect, from Γ to the zone-boundary point k = (0, 0, 1). The least direct gap lies at a point near k = (0.33, 0, 0.89). Here k is in the reciprocal axes of the conventional cell.", "Without spin–orbit coupling, a narrow gap in r²SCAN of a compound of Sb, Te, Hg or Tl can be too wide as well as too narrow."]}, "run_times": {"relaxation_and_ground_state": ["The learned potential PET-OMat, first guess at the structure, which DFT may not use (11 atoms): 8 s on 4 vCPUs (Intel Xeon).", "r²SCAN single point, 4 runs (11 atoms): from 14 s (75 k-points) to 25 s (256 k-points) on 4 vCPUs (AMD EPYC), summing to 84 s.", "r²SCAN relaxation (11 atoms, 5×5×5 k-mesh, 5 steps): 35 s on 4 vCPUs (AMD EPYC).", "r²SCAN single point with band energies, 3 runs (11 atoms, 147 k-points): from 21 s (bands at 11 k-points) to 32 s (bands at 70 k-points) on 4 vCPUs (AMD EPYC), summing to 75 s.", "r²SCAN+SOC single point with band energies (11 atoms, 75 k-points, bands at 11 k-points): 21 s on 16 vCPUs (AMD EPYC).", "Together these used 19 vCPU-minutes."]}}